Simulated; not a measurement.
{"material": "amorphous Si₆₂Ge₂₄B₁₄ oxide", "family": "silicate glasses and oxynitrides", "design": {"base": "Si", "second": "B", "second_percent": 14, "third": "Ge", "third_percent": 24, "fourth": null, "fourth_percent": 0, "nitrogen": 0}, "nominal_atomic_percent": {"B": 4.78, "Ge": 8.19, "O": 65.87, "Si": 21.16}, "method": "One cell of this glass, which learned potentials quenched from the melt and DFT then relaxed. One cell's values scatter about the glass's. Springs kept the hot anions from pairing. So fast a quench leaves more disorder than a real glass has, and the composition may really crystallise or unmix. VASP then calculated the cells in r²SCAN+rVV10 at one k-point, without spin. A cell counts as relaxed if no force is over 0.15 eV/Å. A learned potential proposes how the ions follow a strain or a field, and directions in which it slides are pinned. That can leave one cell's modulus a fifth too high. The moduli are Voigt's averages, an upper bound. Neighbours are counted within 1.32 times the cation's usual distance to its three nearest anions, and their means are over the cations. The mean bond length averages each kind of bond's median. The formation energy is from the elements' crystals and molecules, whose runs had their own cutoff and k-meshes, with no correction. The electrons' responses are plain r²SCAN's. The spectrum is of independent electrons on a finer mesh, with the empty bands raised by HSE06's shift. Tauc's line is fitted where α is 30,000 to 100,000 per cm, and no gap is given where it ends well below the cells' lowest transitions. The index is at 633 nm, from ε∞ in a finite field, with that spectrum's dispersion.", "check_against_measurements": {"summary": "Against measurements on dense films and bulk glasses of oxides and oxynitrides, this method's mean error, and its root-mean-square error in a change, were: density 1% low and 5% (45 cases); Young's modulus 18% low and 21% (29 cases); index 1% high and 3% (34 cases); dielectric constant κ 3% low and 37% (76 cases); Tauc gap 13% low and 23% (31 cases, and 1 with no value). Over amorphous materials of all sorts, they were 1% high and 2% for 50 bond lengths, and 1% high and 13% for 53 coordination numbers. No formation energy or thermal conductivity was compared.", "properties": {"density": {"bar": "met", "least_change_taken_as_resolved": "12%"}, "Young's modulus": {"bar": "missed, with an error in a change of 21% (23% among films), against a bar of 11% and 64% for predicting no change", "least_change_taken_as_resolved": "26%"}, "refractive index": {"bar": "missed, with an error in a change of 4.1% among films, against a bar of 3.5% and 19% for predicting no change", "least_change_taken_as_resolved": "7%"}, "dielectric constant κ": {"bar": "missed, with an error in a change of 37% (45% among films), against a bar of 15% and 90% for predicting no change", "least_change_taken_as_resolved": "45%"}, "Tauc gap": {"bar": "missed, with an error in a change of 23%, against a bar of 9% and 39% for predicting no change", "least_change_taken_as_resolved": "26%"}, "mean bond length": {"bar": "missed, with an error in a change of 2.7% among films, against a bar of 2% and 22% for predicting no change", "least_change_taken_as_resolved": "4%"}, "mean coordination number": {"bar": "missed, with an error in a change of 13% (15% among films), against a bar of 10% and 69% for predicting no change", "least_change_taken_as_resolved": "17%"}}}, "atoms_in_the_cell": {"B": 6, "Ge": 8, "O": 67, "Si": 21}, "density_g_per_cm3": 2.447, "youngs_modulus_gpa": 48.178, "mean_coordination": 3.829, "mean_bond_length_angstrom": 1.619, "formation_energy_ev_per_atom": -2.606, "static_dielectric_constant": 3.939, "refractive_index": 1.482, "tauc_gap_ev": 6.936, "bulk_modulus_gpa": 33.546, "shear_modulus_gpa": 19.109, "electronic_dielectric_constant": 2.17, "hse06_gap_between_levels_at_gamma_ev": 6.504, "failures": [], "structure_from_the_learned_potential": {"cubic_cell_side_angstrom": 11.605, "positions_angstrom": {"B": [[5.751, 5.053, 3.96], [8.851, 6.899, 10.442], [4.027, 8.406, 1.266], [7.423, 8.994, 1.783], [0.747, 2.902, 8.529], [2.571, 3.533, 5.192]], "Ge": [[4.388, 6.068, 0.129], [4.736, 10.14, 10.697], [9.692, 2.133, 8.351], [3.284, 8.819, 4.098], [1.312, 10.33, 6.049], [7.8, 1.814, 10.68], [4.955, 1.442, 0.045], [1.121, 2.389, 3.075]], "O": [[2.67, 6.099, 0.424], [8.265, 8.019, 9.924], [0.169, 0.986, 3.434], [0.1, 5.984, 0.518], [3.265, 3.244, 6.339], [1.403, 6.078, 9.775], [11.301, 2.172, 9.019], [0.265, 6.791, 5.439], [4.855, 9.253, 4.736], [8.895, 3.673, 8.213], [9.278, 6.883, 0.126], [1.361, 1.92, 1.389], [6.954, 8.591, 0.565], [2.798, 7.28, 4.764], [9.637, 2.365, 2.61], [5.144, 5.469, 7.453], [3.429, 8.962, 2.356], [8.441, 3.437, 10.808], [6.073, 1.811, 10.358], [5.254, 10.372, 7.089], [6.636, 4.527, 9.325], [0.562, 4.203, 8.13], [0.115, 3.823, 3.208], [2.099, 6.161, 7.171], [5.306, 4.687, 0.69], [0.213, 0.066, 5.969], [7.357, 9.475, 5.672], [7.078, 4.93, 3.69], [9.544, 0.428, 4.432], [4.614, 6.033, 9.999], [0.489, 9.0, 6.816], [7.927, 1.006, 0.601], [9.385, 4.166, 4.528], [8.952, 5.802, 9.66], [2.634, 10.785, 7.052], [9.013, 6.674, 4.399], [9.721, 4.976, 1.978], [7.784, 8.058, 2.683], [1.939, 2.266, 8.407], [8.684, 1.084, 9.347], [4.775, 7.256, 1.364], [5.848, 7.765, 6.719], [4.22, 1.166, 7.733], [2.0, 9.949, 4.483], [9.608, 8.062, 6.584], [3.348, 1.976, 11.17], [3.113, 3.666, 1.609], [6.309, 9.781, 9.986], [5.34, 2.231, 1.566], [2.058, 4.776, 4.946], [9.945, 11.485, 1.81], [7.506, 5.574, 6.18], [11.285, 6.722, 7.976], [8.702, 10.297, 11.25], [3.861, 8.922, 11.589], [3.824, 10.691, 9.34], [9.824, 1.629, 6.71], [5.28, 5.916, 4.9], [9.483, 10.628, 6.578], [1.461, 3.879, 11.173], [10.396, 7.508, 2.322], [4.946, 11.345, 0.342], [4.157, 3.599, 8.837], [4.864, 4.244, 3.334], [7.634, 10.332, 2.024], [9.593, 9.19, 4.283], [2.383, 2.512, 4.277]], "Si": [[11.178, 7.663, 6.664], [4.714, 3.701, 1.839], [8.261, 5.313, 4.75], [5.803, 9.242, 6.06], [2.31, 2.833, 0.465], [5.993, 6.211, 6.331], [1.382, 5.511, 11.276], [10.212, 0.902, 3.041], [10.099, 3.844, 3.085], [8.222, 4.393, 9.496], [1.824, 6.259, 5.552], [9.237, 7.888, 3.39], [10.301, 6.296, 1.23], [8.955, 9.329, 5.795], [10.208, 0.294, 5.907], [8.574, 11.191, 1.009], [3.416, 2.575, 7.81], [0.954, 5.768, 8.269], [5.125, 4.893, 8.941], [4.006, 11.157, 7.79], [7.583, 9.193, 10.794]]}}, "structure_relaxed_by_dft": {"cubic_cell_side_angstrom": 11.613, "positions_angstrom": {"B": [[5.753, 5.065, 3.969], [8.856, 6.9, 10.458], [4.041, 8.42, 1.268], [7.423, 9.003, 1.784], [0.748, 2.911, 8.535], [2.574, 3.545, 5.196]], "Ge": [[4.387, 6.068, 0.14], [4.745, 10.152, 10.7], [9.704, 2.131, 8.359], [3.291, 8.832, 4.093], [1.312, 10.333, 6.051], [7.804, 1.814, 10.685], [4.963, 1.438, 0.058], [1.12, 2.392, 3.08]], "O": [[2.665, 6.099, 0.424], [8.267, 8.022, 9.938], [0.17, 0.985, 3.441], [0.084, 5.959, 0.5], [3.271, 3.266, 6.343], [1.401, 6.079, 9.773], [11.31, 2.181, 9.037], [0.254, 6.784, 5.431], [4.864, 9.252, 4.735], [8.9, 3.671, 8.219], [9.277, 6.886, 0.137], [1.343, 1.933, 1.388], [6.947, 8.601, 0.565], [2.796, 7.295, 4.762], [9.645, 2.366, 2.617], [5.154, 5.481, 7.471], [3.452, 8.998, 2.353], [8.454, 3.437, 10.818], [6.074, 1.812, 10.367], [5.252, 10.383, 7.085], [6.645, 4.531, 9.342], [0.556, 4.21, 8.128], [0.111, 3.826, 3.215], [2.094, 6.174, 7.166], [5.309, 4.684, 0.693], [0.211, 0.061, 5.969], [7.362, 9.481, 5.658], [7.083, 4.946, 3.699], [9.549, 0.429, 4.438], [4.614, 6.025, 10.017], [0.48, 8.998, 6.799], [7.924, 1.008, 0.602], [9.389, 4.169, 4.537], [8.964, 5.8, 9.678], [2.624, 10.764, 7.079], [9.022, 6.678, 4.401], [9.722, 4.979, 1.988], [7.811, 8.065, 2.676], [1.943, 2.278, 8.407], [8.699, 1.078, 9.359], [4.768, 7.254, 1.377], [5.85, 7.781, 6.726], [4.214, 1.167, 7.709], [2.01, 9.966, 4.484], [9.605, 8.066, 6.584], [3.354, 1.965, 11.186], [3.118, 3.656, 1.612], [6.319, 9.794, 9.988], [5.349, 2.228, 1.581], [2.067, 4.789, 4.936], [9.941, 11.492, 1.819], [7.509, 5.59, 6.19], [11.287, 6.722, 7.971], [8.708, 10.296, 11.274], [3.885, 8.918, 11.586], [3.839, 10.723, 9.348], [9.848, 1.635, 6.715], [5.279, 5.924, 4.916], [9.487, 10.635, 6.583], [1.479, 3.88, 11.167], [10.418, 7.503, 2.326], [4.971, 11.344, 0.35], [4.17, 3.594, 8.842], [4.867, 4.256, 3.335], [7.62, 10.344, 2.025], [9.616, 9.195, 4.287], [2.379, 2.513, 4.287]], "Si": [[11.176, 7.662, 6.657], [4.72, 3.699, 1.847], [8.268, 5.32, 4.762], [5.809, 9.256, 6.059], [2.31, 2.828, 0.462], [5.994, 6.225, 6.345], [1.38, 5.51, 11.274], [10.22, 0.901, 3.047], [10.102, 3.848, 3.093], [8.231, 4.395, 9.503], [1.822, 6.269, 5.543], [9.258, 7.89, 3.393], [10.306, 6.293, 1.231], [8.96, 9.337, 5.793], [10.215, 0.293, 5.913], [8.57, 11.202, 1.017], [3.42, 2.582, 7.807], [0.951, 5.772, 8.265], [5.133, 4.892, 8.953], [4.005, 11.167, 7.789], [7.587, 9.202, 10.802]]}}, "run_times": ["melt and quench on the learned potential PET-MAD-S 1.6 (with VASP's single points, to correct its pressure), 6 runs (97 to 102 atoms): 7,859 to 9,323 s each on 4 vCPUs (AMD EPYC).", "r²SCAN+rVV10 relaxation in VASP, 6 runs (97 to 102 atoms): 608 to 1,764 s each on 16 vCPUs (AMD EPYC, Intel Xeon).", "r²SCAN response to a field in VASP, 4 runs (97 to 102 atoms): 900 to 2,322 s each on 16 vCPUs (AMD EPYC, Intel Xeon).", "r²SCAN+rVV10 force constants in VASP, 4 runs (97 to 102 atoms): 886 to 2,723 s each on 16 vCPUs (AMD EPYC, Intel Xeon).", "r²SCAN+rVV10 elastic constants in VASP, 5 runs (97 to 102 atoms): 1,452 to 3,715 s each on 16 vCPUs (AMD EPYC, Intel Xeon).", "HSE06 levels in VASP, 4 runs (97 to 102 atoms): 176 to 258 s each on 16 vCPUs (AMD EPYC).", "r²SCAN optical spectrum in VASP, 4 runs (97 to 102 atoms): 579 to 1,012 s each on 16 vCPUs (AMD EPYC, Intel Xeon).", "r²SCAN response to a field in VASP (again, by damped steps, as the Born charges had missed their sum rule), 2 runs (97 to 100 atoms): 1,639 to 2,908 s each on 16 vCPUs (AMD EPYC, Intel Xeon).", "r²SCAN+rVV10 elastic constants in VASP, with no result: 2,100 s on 16 vCPUs (AMD EPYC)."]}